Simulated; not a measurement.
{"formula": "AgIrF7", "space_group": "Pnma", "property": "Bader charges", "method": {"name": "r²SCAN, with Bader's analysis of the density", "program": "our DFT code", "known_error": "In our tests on over 100 crystals, our DFT code's and VASP's mean charges of an element differed by 0.01 e in the median, and by about 0.3 e at most, in perchlorates, where our DFT code's match a calculation with all the electrons."}, "notes": ["Sites are numbered by element in the order of the structure's list, and are given only where an element's atoms differ by 0.05 e or more.", "A Bader charge is not an oxidation state: in a salt it's usually smaller, and in an alloy it also counts how the atoms share the space.", "Our own script averages the atoms' charges, and gives any maximum of the density on a bond between two like atoms of a non-metal or metalloid to those atoms.", "The values leave out spin–orbit coupling.", "The remaining notes are on the crystal's structure and ground state.", "The magnetic orders were compared without spin–orbit coupling, which is strong on Ir, and can change which is lowest.", "r²SCAN can choose the wrong magnetic order, or give one to a crystal that really has none."], "caution": "The crystal's structure or ground state is in some doubt; see the notes after the results.", "structure": {"cell": {"a": 7.891, "b": 7.078, "c": 10.388}, "sites": [["Ag", "4c", 0.1497, 0.25, 0.245], ["Ir", "4c", 0.3057, 0.25, 0.5587], ["F", "4c", 0.0209, 0.25, 0.0154], ["F", "4c", 0.0945, 0.25, 0.6317], ["F", "4c", 0.4012, 0.25, 0.2039], ["F", "8d", 0.119, 0.5657, 0.1793], ["F", "8d", 0.2352, 0.0674, 0.4365]], "relaxed_in": "r²SCAN", "starting_structure": "a calculated one from the Open Quantum Materials Database"}, "values": {"mean_charges_e": {"Ag": 1.27, "Ir": 2.56, "F": -0.55}, "charges_of_unlike_sites_e": {"F1": -0.54, "F2": -0.47, "F3": -0.61, "F4": -0.57, "F5": -0.54}, "mean_basin_volumes_Å3": {"Ag": 15.6, "Ir": 10.8, "F": 15.3}}, "ground_state": {"method": "r²SCAN", "program": "our DFT code", "energy_above_hull_meV_per_atom": 7, "magnetic_order": "antiferromagnetic"}, "notes_on_the_results": {"notes": ["The basins leave out 8% of the cell, where the density is under 0.001 electrons per bohr³.", "The remaining notes are on the crystal's structure and ground state.", "The crystal's relaxation moved far from the starting structure.", "The ground state's band edges weren't searched for again with spin–orbit coupling, so its gap with that may be too wide.", "Without a U, the gap in r²SCAN of a compound with moments on an open d shell can be several times too narrow."]}, "run_times": {"this_property": ["Our DFT code, r²SCAN single point with Bader charges (36 atoms, 72 k-points, spin-polarised): 3.2 min on 16 vCPUs (Intel Xeon)."]}}